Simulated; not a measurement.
{"formula": "MgInCrS4", "space_group": "Imma", "property": "refractive index and optical absorption", "method": {"name": "r²SCAN by independent particles, moved to HSE06's gap, without excitons, local fields, phonons or spin–orbit coupling", "program": "dft", "known_error": "We have no test on magnets, and in our tests on 54 other crystals with direct gaps over 1.2 eV, it missed the refractive index measured below the gap by 3% on average."}, "notes": ["In a magnet one shift for all transitions is crude, and those within an ion's own shell, which colour many such crystals, are missing.", "Spin–orbit coupling, which is left out, may change the gap and this spectrum.", "HSE06 can open a false gap in a magnetic chalcogenide, pnictide or intermetallic compound of V, Cr, Fe, Co or Ni that is really a metal, or make a real gap far too wide: in one of our tests three times the measured one.", "The onsets share the error of HSE06's gap. In our tests on 44 magnetic insulators of 3d metals, HSE06 missed the measured gap, mostly an edge of absorption, by 0.7 eV on average, and was usually too wide.", "The remaining notes are on the crystal's structure and ground state.", "r²SCAN can choose the wrong magnetic order, or give one to a crystal that really has none."], "caution": "The crystal's structure or ground state is in some doubt; see the notes after the results.", "structure": {"cell": {"a": 7.335, "b": 7.45, "c": 10.584}, "sites": [["Mg", "4e", 0, 0.25, 0.6246], ["In", "4a", 0, 0, 0], ["Cr", "4c", 0.25, 0.25, 0.25], ["S", "8h", 0, 0.0291, 0.2478], ["S", "8i", 0.2428, 0.25, 0.0199]], "relaxed_in": "r²SCAN", "starting_structure": "a calculated one from the Materials Project"}, "values": {"refractive_index_at_long_wavelengths": 2.49, "electronic_permittivity": 6.2, "refractive_index_at_589_nm": 2.67, "refractive_index_at_589_nm_by_polarisation": {"along a": 2.72, "along b": 2.63, "along c": 2.66}, "birefringence_at_long_wavelengths": 0.062, "birefringence_at_589_nm": 0.086, "abbe_number": null, "onset_of_direct_absorption_at_1_per_μm_eV": 2.86, "onset_above_band_gap_eV": 0.37, "onset_of_direct_absorption_at_10_per_μm_eV": 3.17, "direct_absorption_at_589_nm_per_μm": 0, "efficiency_of_an_ideal_solar_cell_0.5_μm_thick_by_direct_absorption_percent": 6.1}, "ground_state": {"method": "r²SCAN", "program": "dft", "energy_above_hull_meV_per_atom": 24, "magnetic_order": "antiferromagnetic"}, "notes_on_the_results": {"notes": ["Every transition is moved up by 0.70 eV, which makes the least direct gap 2.68 eV, as in HSE06. The band gap in HSE06 is 2.49 eV, and without phonons nothing is absorbed between the two.", "The transition across r²SCAN's least direct gap is forbidden or nearly so: its Kane energy 2|p|²/m is under 0.01 eV. The first transition at that point whose mean Kane energy is 1 eV or more lies 1.00 eV higher.", "Some polarisation reaches 1 per μm at 2.76 eV, and at 2.98 eV all of them do, a spread of 0.21 eV. By axis, it is first reached at 2.91 eV along a, 2.76 eV along b and 2.98 eV along c.", "Up to 10 eV, the mean ε₂, smoothed, has peaks of 7.4 at 4.9 eV and 7.6 at 6.9 eV.", "The mean index rises by 0.1795 from 656 to 486 nm, for an Abbe number of 9.3, which doesn't count, since the crystal absorbs at or near those wavelengths.", "Sunlight (AM1.5G) offers 6.4 mA/cm² above the band gap of 2.49 eV, of which a film 500 nm thick on a mirror, with no reflection at its front, absorbs 3.0 by direct transitions. With only the radiative loss of a perfect absorber with that gap, a film's efficiency would be 6.1%.", "The remaining notes are on the crystal's structure and ground state.", "Without a U, the gap in r²SCAN of a compound with moments on an open d shell can be several times too narrow."]}, "run_times": {"this_property": ["HSE06 single point with band energies (28 atoms, 18 k-points, bands at 6 k-points, spin-polarised): 71 s on 32 vCPUs (AMD EPYC).", "r²SCAN single point with independent-particle optics, 2 runs (28 atoms, 64 k-points, spin-polarised): 56 s (1 k-point for the optics, 65 empty bands) and 28 min (130 empty bands) on 16 vCPUs (AMD EPYC).", "Together these used 8.5 vCPU-hours."]}}